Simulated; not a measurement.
{"material": "LiPt3B", "space_group": "P-62m (189)", "method": "Plane-wave PAW DFT in our DFT code, on a perfect, fully ordered crystal, which may really be disordered, or stable only at another pressure or temperature. The main method, r²SCAN, relaxed it at 0 K within its space group, and searched its primitive cell for a lower electronic or magnetic state. Its Fermi surface is in r²SCAN, PBEsol, LAK (the meta-GGA of Lebeda, Aschebrock and Kümmel), HSE06 and r²SCAN with spin–orbit coupling, all from that structure and any moments, with no further search. Spin–orbit coupling is left out unless it's named. The interpolated bands were cut into sheets at a row of energies, for a thermal mean at 295 K, and Chambers's formula was summed over the electrons' semiclassical orbits on them, without magnetic breakdown. Except in any section on phonons, the scattering isn't calculated. Every state is assumed to have either the same mean free path λ or the same relaxation time, whose size then cancels from the weak-field Hall coefficient. In r²SCAN, PBEsol, LAK, HSE06 and r²SCAN with spin–orbit coupling the sheets are the program's coarser ones, since the run with the usual ones failed. The Hall tensors for assumed scattering in r²SCAN, PBEsol, LAK, HSE06 and r²SCAN with spin–orbit coupling, at 295 K, and any bands' parts of them, come instead from further runs, in which our own code summed the weak-field limit of Chambers's formula over the sheets' triangles, with no orbits. Those sheets were cut at the usual accuracy, though in PBEsol, LAK, HSE06 and r²SCAN with spin–orbit coupling without the program's optional refinement.", "definitions": "The Hall tensor R is that of E = (R B) × J, and is negative for electrons. Its mean is a third of its trace. The Hall density is 1/|eR|, from that mean, and counts the carriers only for a single round pocket. ρλ is the resistivity times an equal path, and its mean is that of the mean conductivity. The Hall mobility is the size of the mean R over the mean resistivity, so in an anisotropic metal it mixes directions. It's left out where the anisotropy is extreme, or puts it above the mobility for every choice of axes. The ballistic conductance is per area of the named plane. x lies along a, y in the plane of a and b, and z at right angles to both.", "tests": "Our tests, as shares of a Hall tensor's largest component (or of 0.5e-10 m³/C, if that is more), for assumed scattering: in the main method, finer meshes and sheets moved about 4,000 metals' tensors at 0 K by a median 0.3%, about one in 100 by over 10%, and the worst by 56%. Our own sum over the triangles stands in for the orbits where the usual sheets failed, where ρλ differs over tenfold between directions, or where the tensors at 0 and 295 K lie very far apart. In PBEsol, VASP with BoltzTraP2 repeated 131 cells of up to 8 atoms within a median 2.5% for equal paths and 5% for equal times, though a tenth were over about 20% off, and the worst 73%. The finer settings moved the mean transverse magnetoresistance at 100 T nm by a median 0.3% of itself and up to 20%, where it's over 0.001%. HSE06's k-mesh is twice as coarse as the others', and neither it nor the phonons' meshes were tested.", "lab_check": "Our Hall coefficients missed their lab check, which was fixed beforehand for equal paths. In 15 nonmagnetic compounds at room temperature, two of them silicides and none an aluminide, the main method's differed from the measured ones by a median 59%, with one sign wrong, and 5 of 14 elements' signs were wrong too. For equal times the compounds' differed by 57%, with no sign wrong. With the phonons' own scattering they differed by 39%, with no sign wrong, in the 14 that gave a value. Most of the measurements are of films or were read off figures, and three doubtful ones were left out. Other studies of three of our worst misses, which we looked for only afterwards, differ from those used by up to tenfold and lie nearer to ours, so these figures may overstate our errors up to twofold.", "doubts": ["Some of these results are doubtful; see the notes after them."], "with_the_phonons'_scattering": "Its phonons weren't calculated, so its stability is unchecked too.", "Hall_coefficient_at_295_K_for_assumed_scattering_1e-10_m3_C": {"r²SCAN": {"equal_mean_free_paths": {"field along a": 0.788, "field along c": -2.54, "mean": -0.321}, "equal_relaxation_times": {"field along a": 1.42, "field along c": -3.06, "mean": -0.075}}, "PBEsol": {"equal_mean_free_paths": {"field along a": 0.659, "field along c": -0.572, "mean": 0.249}, "equal_relaxation_times": {"field along a": 1.46, "field along c": -1.94, "mean": 0.327}}, "LAK": {"equal_mean_free_paths": {"field along a": 0.81, "field along c": -3.98, "mean": -0.786}, "equal_relaxation_times": {"field along a": 1.32, "field along c": -3.32, "mean": -0.225}}, "HSE06": {"equal_mean_free_paths": {"field along a": 0.97, "field along c": -7.87, "mean": -1.98}, "equal_relaxation_times": {"field along a": 1.12, "field along c": -5.22, "mean": -0.994}}, "r²SCAN with spin–orbit coupling": {"equal_mean_free_paths": {"field along a": 1.36, "field along c": -3.8, "mean": -0.362}, "equal_relaxation_times": {"field along a": 1.5, "field along c": -3.6, "mean": -0.196}}}, "its_mean_for_equal_paths": {"sign": "The methods disagree on its sign.", "range_across_methods_1e-10_m3_C": 2.23, "as_percent_of_their_mean_size": 300.0}, "from_that_mean": {"r²SCAN": {"sign": "as of electrons", "Hall_density_1e22_per_cm3": 19.4, "Hall_density_per_atom": 2.68, "Hall_mobility_for_each_nm_of_path_cm2_V_s": 0.247}, "PBEsol": {"sign": "as of holes", "Hall_density_1e22_per_cm3": 25.1, "Hall_density_per_atom": 3.46, "Hall_mobility_for_each_nm_of_path_cm2_V_s": 0.192}, "LAK": {"sign": "as of electrons", "Hall_density_1e22_per_cm3": 7.94, "Hall_density_per_atom": 1.09, "Hall_mobility_for_each_nm_of_path_cm2_V_s": 0.603}, "HSE06": {"sign": "as of electrons", "Hall_density_1e22_per_cm3": 3.16, "Hall_density_per_atom": 0.435, "Hall_mobility_for_each_nm_of_path_cm2_V_s": 1.49}}, "by_band_in_r²SCAN_for_equal_paths": {"about": "The bands near the Fermi level, upwards in energy, but for those with next to no part. Two that a screw axis sticks together on a face of the zone count as one.", "bands": [{"percent_of_the_conductivity": 8.1, "part_of_the_mean_Hall_coefficient_1e-10_m3_C": 0.154}, {"percent_of_the_conductivity": 9.5, "part_of_the_mean_Hall_coefficient_1e-10_m3_C": -0.155}, {"percent_of_the_conductivity": 9.1, "part_of_the_mean_Hall_coefficient_1e-10_m3_C": 0.0}, {"percent_of_the_conductivity": 9.1, "part_of_the_mean_Hall_coefficient_1e-10_m3_C": 0.002}, {"percent_of_the_conductivity": 9.6, "part_of_the_mean_Hall_coefficient_1e-10_m3_C": 0.22}, {"percent_of_the_conductivity": 12.7, "part_of_the_mean_Hall_coefficient_1e-10_m3_C": 0.121}, {"percent_of_the_conductivity": 15.4, "part_of_the_mean_Hall_coefficient_1e-10_m3_C": 0.277}, {"percent_of_the_conductivity": 15.9, "part_of_the_mean_Hall_coefficient_1e-10_m3_C": -0.105}, {"percent_of_the_conductivity": 10.4, "part_of_the_mean_Hall_coefficient_1e-10_m3_C": -0.28}, {"percent_of_the_conductivity": 0.4, "part_of_the_mean_Hall_coefficient_1e-10_m3_C": -0.555}]}, "magnetoresistance": {"about": "The rise of the resistivity in a field, in % and to no finer than 0.001, for equal paths. It depends only on the field times the path. A mean is over fields and currents along x, y and z. These values have no lab check.", "transverse_mean": {"r²SCAN": {"100 T nm": 2.5, "1000 T nm": 64.0}, "PBEsol": {"100 T nm": 2.5, "1000 T nm": 67.0}, "LAK": {"100 T nm": 2.5, "1000 T nm": 62.0}, "HSE06": {"100 T nm": 2.1, "1000 T nm": 57.0}, "r²SCAN with spin–orbit coupling": {"100 T nm": 3.0, "1000 T nm": 67.0}}, "longitudinal_mean": {"r²SCAN": {"100 T nm": 1.2, "1000 T nm": 27.0}, "PBEsol": {"100 T nm": 1.2, "1000 T nm": 27.0}, "LAK": {"100 T nm": 1.2, "1000 T nm": 26.0}, "HSE06": {"100 T nm": 1.1, "1000 T nm": 25.0}, "r²SCAN with spin–orbit coupling": {"100 T nm": 1.6, "1000 T nm": 30.0}}, "in_r²SCAN_at_100_T_nm": {"field along x": {"current along x": 1.8, "current along y": 4.6, "current along z": 0.19}, "field along y": {"current along x": 4.6, "current along y": 1.8, "current along z": 0.19}, "field along z": {"current along x": 2.7, "current along y": 2.7, "current along z": 0.029}}}, "Fermi_surface": {"r²SCAN": {"rho_lambda_1e-16_ohm_m2": {"along a": 27.0, "along c": 6.37, "mean": 13.0}, "mean_speed_1e5_m_s": 7.19, "ballistic_conductance_1e15_S_m2": {"(0001)": 0.919, "(10-10)": 0.349, "(11-20)": 0.339, "(10-11)": 0.87}}, "PBEsol": {"rho_lambda_1e-16_ohm_m2": {"along a": 27.0, "along c": 6.34, "mean": 12.9}, "mean_speed_1e5_m_s": 6.7, "ballistic_conductance_1e15_S_m2": {"(0001)": 0.922, "(10-10)": 0.349, "(11-20)": 0.338, "(10-11)": 0.873}}, "LAK": {"rho_lambda_1e-16_ohm_m2": {"along a": 27.4, "along c": 6.36, "mean": 13.0}, "mean_speed_1e5_m_s": 7.39, "ballistic_conductance_1e15_S_m2": {"(0001)": 0.919, "(10-10)": 0.346, "(11-20)": 0.336, "(10-11)": 0.87}}, "HSE06": {"rho_lambda_1e-16_ohm_m2": {"along a": 29.1, "along c": 6.36, "mean": 13.3}, "mean_speed_1e5_m_s": 8.63, "ballistic_conductance_1e15_S_m2": {"(0001)": 0.914, "(10-10)": 0.332, "(11-20)": 0.324, "(10-11)": 0.865}}, "r²SCAN with spin–orbit coupling": {"rho_lambda_1e-16_ohm_m2": {"along a": 30.9, "along c": 6.55, "mean": 13.8}, "mean_speed_1e5_m_s": 6.58, "ballistic_conductance_1e15_S_m2": {"(0001)": 0.885, "(10-10)": 0.313, "(11-20)": 0.304, "(10-11)": 0.837}}}, "at_0_K": {"Hall_coefficient_1e-10_m3_C": {"r²SCAN": {"equal_mean_free_paths": {"field along a": 1.01, "field along c": -1.97, "mean": 0.02}, "equal_relaxation_times": {"field along a": 1.45, "field along c": -3.32, "mean": -0.142}}}, "largest_change_of_a_component_with_finer_meshes_and_sheets_in_r²SCAN": {"equal_mean_free_paths": {"1e-10_m3_C": 0.022, "percent_of_the_largest_component": 1.1}, "equal_relaxation_times": {"1e-10_m3_C": 0.024, "percent_of_the_largest_component": 0.7}}}, "copper_calculated_likewise": {"Hall_coefficient_at_295_K_1e-10_m3_C": {"with_the_phonons'_scattering": {"r²SCAN": -0.399, "PBEsol": -0.389, "RPBE": -0.477}, "equal_mean_free_paths": {"r²SCAN": -0.357, "PBEsol": -0.358, "LAK": -0.35, "HSE06": -0.375}, "equal_relaxation_times": {"r²SCAN": -0.452, "PBEsol": -0.453, "LAK": -0.444, "HSE06": -0.472}}, "transverse_magnetoresistance_at_100_T_nm_percent": {"r²SCAN": 0.027, "PBEsol": 0.027, "LAK": 0.027, "HSE06": 0.028}}, "structure_in_r²SCAN": {"conventional_cell": {"lengths_A": [9.2634, 9.2634, 2.7806], "angles_deg": [90.0, 90.0, 120.0]}, "primitive_vectors_A": [[9.2634, 0.0, 0.0], [-4.6317, 8.0223, 0.0], [0.0, 0.0, 2.7806]], "fractional_sites": [["Li", 0.3624, 0.0, 0.0], ["Li", 0.0, 0.3624, 0.0], ["Li", 0.6376, 0.6376, 0.0], ["Pt", 0.8227, 0.0, 0.0], ["Pt", 0.0, 0.8227, 0.0], ["Pt", 0.1773, 0.1773, 0.0], ["Pt", 0.1649, 0.681, 0.5], ["Pt", 0.319, 0.4839, 0.5], ["Pt", 0.5161, 0.8351, 0.5], ["Pt", 0.681, 0.1649, 0.5], ["Pt", 0.4839, 0.319, 0.5], ["Pt", 0.8351, 0.5161, 0.5], ["B", 0.0, 0.0, 0.5], ["B", 0.3333, 0.6667, 0.0], ["B", 0.6667, 0.3333, 0.0]]}, "notes_on_the_results": {"doubts": ["In r²SCAN its bands' parts of the mean Hall coefficient for equal paths nearly cancel, so unequal scattering could change even its sign.", "In r²SCAN its ρλ differs 4.3-fold between directions, so a polycrystal's Hall coefficient can lie far from this mean."]}, "run_times": ["r²SCAN relaxation of the crystal, with a search for lower electronic states, in our DFT code (15 atoms): 351 s on 32 vCPUs (Intel Xeon).", "r²SCAN Fermi sheets at 295 K, with their orbits in a magnetic field, in our DFT code, in which at least one calculation stopped for want of memory: 196 s on 16 vCPUs (Intel Xeon).", "r²SCAN Fermi sheets at 295 K, with their orbits in a magnetic field, in our DFT code (15 atoms): 112 s on 16 vCPUs (Intel Xeon).", "r²SCAN Fermi sheets at 0 K, with their orbits in a magnetic field, in our DFT code, 2 runs (15 atoms): 63 to 169 s each on 16 vCPUs (AMD EPYC 9755, Intel Xeon).", "PBEsol Fermi sheets at 295 K, with their orbits in a magnetic field, in our DFT code, in which at least one calculation stopped for want of memory: 88 s on 16 vCPUs (AMD EPYC).", "PBEsol Fermi sheets at 295 K, with their orbits in a magnetic field, in our DFT code (15 atoms): 34 s on 16 vCPUs (AMD EPYC).", "LAK Fermi sheets at 295 K, with their orbits in a magnetic field, in our DFT code, in which at least one calculation stopped for want of memory: 211 s on 16 vCPUs (Intel Xeon).", "LAK Fermi sheets at 295 K, with their orbits in a magnetic field, in our DFT code (15 atoms): 42 s on 16 vCPUs (AMD EPYC).", "HSE06 Fermi sheets at 295 K, with their orbits in a magnetic field, in our DFT code, in which at least one calculation stopped for want of memory: 270 s on 16 vCPUs (AMD EPYC 9755).", "HSE06 Fermi sheets at 295 K, with their orbits in a magnetic field, in our DFT code (15 atoms): 157 s on 16 vCPUs (Intel Xeon).", "r²SCAN with spin–orbit coupling Fermi sheets at 295 K, with their orbits in a magnetic field, in our DFT code, in which at least one calculation stopped for want of memory: 245 s on 16 vCPUs (AMD EPYC).", "r²SCAN with spin–orbit coupling Fermi sheets at 295 K, with their orbits in a magnetic field, in our DFT code (15 atoms): 200 s on 16 vCPUs (AMD EPYC).", "r²SCAN Fermi sheets at 295 K, for the sum over their triangles, in our DFT code (15 atoms): 443 s on 16 vCPUs (AMD EPYC).", "PBEsol Fermi sheets at 295 K, for the sum over their triangles, in our DFT code (15 atoms): 35 s on 16 vCPUs (AMD EPYC).", "LAK Fermi sheets at 295 K, for the sum over their triangles, in our DFT code (15 atoms): 316 s on 16 vCPUs (Intel Xeon).", "HSE06 Fermi sheets at 295 K, for the sum over their triangles, in our DFT code (15 atoms): 130 s on 16 vCPUs (AMD EPYC).", "r²SCAN with spin–orbit coupling Fermi sheets at 295 K, for the sum over their triangles, in our DFT code, in which at least one calculation stopped for want of memory: 116 s on 16 vCPUs (AMD EPYC).", "r²SCAN with spin–orbit coupling Fermi sheets at 295 K, for the sum over their triangles, in our DFT code (15 atoms): 532 s on 32 vCPUs (Intel Xeon)."]}